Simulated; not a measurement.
{"material": "amorphous SiO₂/largely crystalline HfO₂ with an oxide layer of 75% Dy and 25% Rb", "family": "dipole layers between amorphous silica and largely crystalline hafnia", "design": {"dopant": "Rb", "codopant": "Dy", "share": 75}, "added_cations_1e14_per_cm2": {"Dy": 5.44, "Rb": 1.81}, "method": "Learned potentials made this structure. NEP89 quenched the two films, and PET-MAD relaxed them, and then, with every mass set to 25 u, melted the middle of the stack at 5000 K, held it at 3200 K for 4.5 ps, cooled it to 1400 K in 9 ps and then to 100 K, and relaxed it. r²SCAN in our DFT code at 500 eV (PAW, Γ point, dipole correction) then relaxed it for up to 12 steps, towards 0.12 eV/Å. Atoms tagged 0 stayed where the potentials put them, and those tagged 2 moved as one body. The undoped stacks' and crystalline oxides' values were calculated beforehand in our DFT code, with the same PAW files. A threshold shift is the vacuum step of a blank, which is the same stack with a layer of HfO₂, less this stack's. The learned potential is poor for open 4f shells, so it melted Y in place of Dy, and only the DFT relaxation tells the two apart. There Dy is trivalent, with its 4f electrons held in the core, so their levels are left out of the gap.", "check_against_measurements": "This method missed its check: for six elements, differences between mean shifts were 0.32 V off, where 0.25 was allowed and predicting no change gives 0.44. That supports a large change's direction, and not its size. The other quantities are unchecked. Measured with Dy alone, in other stacks: about −0.25 V from a 1 nm cap, of which an unknown share reached the interface (Van Elshocht et al., Journal of Vacuum Science and Technology B 27, 209, 2009). No measured shift was compared for Rb.", "limits": "There is no silicon channel, gate metal or fixed charge, and the layer was put at the interface by hand. The potentials have no explicit long-range electrostatics. PET-MAD's energies favour large dipoles more than r²SCAN's do, so it probably exaggerates differences between layers. The slab's free faces can set its gap. The melt's height is fixed by an assumed volume for each oxide, which the added thickness mostly repeats.", "note": "This is one small glass. Its step scatters from glass to glass by 0.6 to 1.2 V, depending on the layer, so only the mean of many is a prediction. A state's shares are as our DFT code divides it among the atoms, and another division would give other shares.", "caution": "Some of these results are doubtful; see the notes after them.", "zero_of_the_shifts": "The blank only adds HfO₂ to HfO₂, which should shift nothing, yet its vacuum step lies 0.26 ± 0.05 V from that of the stack with no layer, for an unknown cause. So the zero of these shifts is unsure by about that much, and those from the blank were mostly more negative than the measured ones.", "threshold_shift_of_all_cells_V": {"mean": -0.789, "standard_error": 0.092, "cells": 127, "mean_from_the_stack_with_no_layer": -0.521}, "r2SCAN": {"vacuum_step_hafnia_less_silica_eV": 0.142, "slab_gap_eV": 4.031, "highest_filled_state_shares": {"O": 0.96, "Si": 0.0, "Hf": 0.04, "Rb": 0.0, "Dy": 0.0}, "lowest_empty_state_shares": {"O": 0.7, "Si": 0.24, "Hf": 0.0, "Rb": 0.04, "Dy": 0.02}, "threshold_shift_V": -2.087, "largest_force_left_eV_per_angstrom": 0.112, "dopants": {"Dy": {"effective_coordination_number": 5.25, "oxygen_bond_angstrom": 2.257, "share_of_its_oxygens_on_Si": 0.5, "share_of_its_oxygens_on_Hf": 0.58}, "Rb": {"effective_coordination_number": 7.9, "oxygen_bond_angstrom": 3.059, "share_of_its_oxygens_on_Si": 0.89, "share_of_its_oxygens_on_Hf": 0.17}}, "Si_O_Si_bridges": 41, "oxygens_on_one_Si": 14, "O_O_bonds": 0}, "structure_from_the_learned_potentials": {"cell_angstrom": [10.5, 10.5, 29.0], "elements": "O O O O O Si Si O Si Si Si Si O O O O O O Si O O O Si O Si Si O Si Si O O O O O O Si O O O O Si O O O O Si Si Si O O O Si Si Si O O O O O O O Si O O O Si O O Si Si O O Hf Hf O Hf Hf O Hf O O O O O Hf O O O O Hf O O Hf Hf Hf Hf Hf O Hf O O Hf Hf O O O O O O O O Hf O O Hf O Hf O O O O O Hf O O Hf O O O O O Hf O O O O Hf O Hf O O O Hf O Rb O O O O Dy Rb O O O O Dy O Dy O Dy Dy Dy", "tags": "111000101010110100111100010011000101110011101011010100111101110001110000212121122211121111122121111122212111222222222221211111122122211121121222111111111111111111", "positions_angstrom": [[8.83, 10.071, 10.354], [1.608, 7.755, 9.956], [5.046, 8.37, 15.712], [3.056, 2.138, 5.151], [9.836, 2.84, 7.443], [6.588, 8.017, 8.4], [10.245, 5.263, 12.367], [6.633, 6.939, 7.196], [2.956, 8.242, 9.227], [5.746, 5.693, 6.708], [8.065, 6.556, 13.778], [9.728, 3.36, 5.889], [9.641, 6.243, 13.54], [1.771, 1.462, 15.0], [7.892, 8.933, 8.245], [3.643, 1.39, 10.638], [4.562, 0.267, 6.318], [6.863, 2.815, 7.383], [6.492, 7.703, 11.509], [1.504, 1.057, 12.049], [7.689, 6.889, 12.199], [6.533, 7.353, 9.897], [1.737, 2.535, 5.984], [1.404, 1.349, 7.06], [3.181, 6.99, 6.563], [0.339, 6.838, 9.53], [0.522, 5.616, 8.392], [4.098, 9.515, 7.184], [0.376, 3.587, 16.731], [2.86, 8.449, 12.852], [2.936, 9.624, 8.336], [5.341, 8.984, 8.074], [10.031, 4.957, 6.014], [10.016, 8.125, 8.928], [1.696, 6.51, 6.162], [2.009, 1.907, 10.781], [3.988, 8.396, 10.448], [3.062, 6.095, 11.316], [3.284, 7.019, 8.198], [5.412, 4.876, 8.069], [5.179, 1.908, 10.884], [0.895, 1.712, 9.503], [9.461, 3.88, 12.325], [1.871, 3.975, 6.753], [5.514, 2.513, 12.355], [6.883, 3.196, 5.789], [2.637, 4.725, 12.118], [5.616, 2.369, 14.006], [3.531, 8.483, 6.062], [3.75, 4.508, 13.219], [0.426, 2.668, 5.028], [3.622, 7.544, 11.805], [5.512, 3.273, 8.183], [0.095, 1.511, 8.016], [10.235, 6.105, 10.863], [7.925, 7.75, 14.864], [2.262, 3.515, 11.052], [1.254, 5.098, 12.856], [6.562, 4.777, 5.659], [6.364, 0.849, 10.517], [8.298, 0.848, 12.448], [9.179, 9.53, 8.883], [9.449, 0.382, 7.918], [4.343, 6.039, 5.983], [8.344, 2.953, 5.181], [7.569, 0.07, 11.302], [5.49, 3.059, 9.764], [5.169, 7.197, 12.357], [0.892, 5.282, 6.854], [4.426, 1.811, 5.941], [4.299, 2.592, 7.365], [5.72, 2.302, 5.093], [7.394, 1.773, 23.542], [3.753, 3.269, 19.778], [2.142, 0.63, 23.961], [0.554, 8.446, 19.592], [3.894, 1.78, 23.541], [5.655, 9.74, 20.326], [3.232, 8.534, 16.627], [2.138, 5.883, 23.969], [0.391, 3.033, 21.962], [9.142, 8.323, 23.91], [1.797, 6.836, 20.257], [5.752, 7.109, 20.146], [4.045, 0.167, 19.215], [5.646, 0.629, 23.964], [3.583, 3.712, 17.832], [4.544, 1.189, 14.347], [2.661, 1.583, 19.725], [7.225, 2.754, 19.825], [9.107, 4.338, 20.372], [0.389, 5.558, 22.154], [3.889, 7.033, 23.539], [0.718, 0.309, 16.306], [9.142, 9.691, 22.432], [6.013, 5.666, 18.721], [7.29, 8.632, 19.671], [5.6, 4.278, 20.306], [6.799, 7.996, 16.546], [9.802, 6.972, 19.384], [9.139, 5.881, 23.972], [0.391, 1.776, 23.542], [5.643, 9.694, 22.436], [7.077, 9.461, 17.844], [5.641, 5.885, 23.968], [8.725, 1.656, 19.47], [7.128, 3.942, 18.206], [2.054, 4.265, 20.314], [7.394, 0.308, 22.144], [5.641, 3.072, 23.916], [9.142, 3.068, 23.924], [2.141, 9.697, 22.432], [2.138, 8.324, 23.905], [0.39, 8.284, 21.952], [7.392, 7.03, 23.541], [0.39, 0.311, 22.146], [9.141, 4.44, 22.449], [7.401, 3.031, 21.963], [5.638, 8.326, 23.911], [7.426, 7.054, 18.307], [3.892, 8.285, 21.953], [0.589, 2.133, 17.47], [0.239, 5.355, 19.888], [2.404, 9.457, 20.266], [1.828, 7.512, 17.803], [2.46, 5.527, 17.387], [4.179, 8.711, 18.44], [7.396, 8.28, 21.954], [3.89, 5.558, 22.156], [6.027, 5.91, 16.602], [3.895, 0.311, 22.148], [5.641, 4.446, 22.446], [2.143, 3.071, 23.916], [5.352, 1.81, 19.417], [9.532, 3.579, 15.821], [1.89, 9.38, 15.388], [0.39, 7.032, 23.538], [3.975, 5.96, 18.723], [3.693, 7.557, 20.004], [9.14, 0.624, 23.962], [9.2, 9.429, 20.294], [7.393, 5.557, 22.155], [2.138, 4.444, 22.445], [3.893, 3.033, 21.959], [8.002, 4.439, 10.052], [5.16, 3.539, 15.131], [6.764, 9.247, 11.8], [7.114, 5.341, 14.213], [9.721, 0.4, 15.144], [0.293, 1.295, 19.619], [10.199, 8.986, 12.989], [0.465, 4.754, 17.936], [3.219, 6.503, 15.874], [1.761, 4.048, 15.997], [3.422, 0.334, 17.262], [4.834, 5.82, 14.555], [7.177, 2.323, 14.49], [7.31, 4.026, 16.024], [0.487, 10.042, 18.257], [2.765, 0.072, 13.6], [3.395, 2.332, 16.122], [9.292, 2.111, 13.825]]}, "structure_after_r2SCAN": {"cell_angstrom": [10.5, 10.5, 29.0], "elements": "O O O O O Si Si O Si Si Si Si O O O O O O Si O O O Si O Si Si O Si Si O O O O O O Si O O O O Si O O O O Si Si Si O O O Si Si Si O O O O O O O Si O O O Si O O Si Si O O Hf Hf O Hf Hf O Hf O O O O O Hf O O O O Hf O O Hf Hf Hf Hf Hf O Hf O O Hf Hf O O O O O O O O Hf O O Hf O Hf O O O O O Hf O O Hf O O O O O Hf O O O O Hf O Hf O O O Hf O Rb O O O O Dy Rb O O O O Dy O Dy O Dy Dy Dy", "tags": "111000101010110100111100010011000101110011101011010100111101110001110000212121122211121111122121111122212111222222222221211111122122211121121222111111111111111111", "positions_angstrom": [[8.86, 9.945, 10.338], [1.611, 7.749, 9.968], [4.933, 8.071, 15.364], [3.056, 2.138, 5.151], [9.836, 2.84, 7.443], [6.588, 8.017, 8.4], [10.327, 5.201, 12.291], [6.633, 6.939, 7.196], [2.952, 8.242, 9.225], [5.746, 5.693, 6.708], [8.094, 6.408, 13.673], [9.728, 3.36, 5.889], [9.677, 6.095, 13.497], [1.691, 1.287, 14.75], [7.892, 8.933, 8.245], [3.638, 1.317, 10.453], [4.562, 0.267, 6.318], [6.863, 2.815, 7.383], [6.556, 7.649, 11.479], [1.542, 0.894, 11.9], [7.779, 6.841, 12.11], [6.549, 7.334, 9.869], [1.737, 2.535, 5.984], [1.404, 1.349, 7.06], [3.181, 6.99, 6.563], [0.342, 6.842, 9.512], [0.522, 5.616, 8.392], [4.098, 9.515, 7.184], [0.275, 3.38, 16.483], [2.866, 8.22, 12.771], [2.936, 9.624, 8.336], [5.341, 8.984, 8.074], [10.031, 4.957, 6.014], [10.073, 8.116, 8.814], [1.696, 6.51, 6.162], [2.023, 1.821, 10.691], [4.014, 8.379, 10.415], [3.205, 5.973, 11.09], [3.284, 7.019, 8.198], [5.412, 4.876, 8.069], [5.181, 1.761, 10.753], [0.847, 1.688, 9.476], [9.644, 3.773, 12.211], [1.871, 3.975, 6.753], [5.519, 2.281, 12.237], [6.883, 3.196, 5.789], [2.704, 4.649, 11.935], [5.614, 2.143, 13.88], [3.531, 8.483, 6.062], [3.806, 4.347, 13.01], [0.426, 2.668, 5.028], [3.687, 7.408, 11.7], [5.512, 3.273, 8.183], [0.095, 1.511, 8.016], [10.216, 6.103, 10.818], [7.917, 7.589, 14.757], [2.243, 3.426, 10.933], [1.371, 5.177, 12.677], [6.562, 4.777, 5.659], [6.318, 0.669, 10.306], [8.233, 0.977, 12.186], [9.209, 9.5, 8.841], [9.449, 0.382, 7.918], [4.343, 6.039, 5.983], [8.344, 2.953, 5.181], [7.547, 0.008, 11.18], [5.534, 3.002, 9.745], [5.23, 7.096, 12.27], [0.892, 5.282, 6.854], [4.426, 1.811, 5.941], [4.299, 2.592, 7.365], [5.72, 2.302, 5.093], [7.19, 1.497, 23.231], [3.555, 2.999, 19.5], [1.937, 0.353, 23.651], [0.372, 8.21, 19.266], [3.689, 1.504, 23.231], [5.407, 9.466, 20.024], [3.096, 8.252, 16.286], [1.934, 5.607, 23.659], [0.187, 2.757, 21.652], [8.937, 8.047, 23.6], [1.629, 6.586, 19.9], [5.553, 6.867, 19.874], [3.857, -0.069, 18.888], [5.442, 0.353, 23.654], [3.424, 3.524, 17.582], [4.533, 0.972, 14.207], [2.474, 1.319, 19.424], [7.035, 2.499, 19.528], [8.928, 4.08, 20.06], [0.184, 5.282, 21.844], [3.685, 6.757, 23.228], [0.663, 0.113, 16.09], [8.938, 9.414, 22.122], [5.835, 5.436, 18.458], [7.096, 8.4, 19.408], [5.393, 4.031, 20.006], [6.658, 7.805, 16.33], [9.656, 6.726, 19.009], [8.935, 5.605, 23.661], [0.186, 1.5, 23.232], [5.438, 9.418, 22.126], [6.876, 9.272, 17.599], [5.437, 5.609, 23.658], [8.526, 1.413, 19.145], [6.963, 3.727, 17.947], [1.854, 3.999, 20.002], [7.19, 0.032, 21.833], [5.436, 2.795, 23.606], [8.938, 2.792, 23.614], [1.936, 9.421, 22.122], [1.934, 8.048, 23.594], [0.186, 8.008, 21.641], [7.188, 6.754, 23.231], [0.186, 0.035, 21.836], [8.937, 4.164, 22.139], [7.196, 2.755, 21.652], [5.433, 8.049, 23.6], [7.26, 6.846, 18.07], [3.688, 8.009, 21.642], [0.478, 1.937, 17.226], [0.055, 5.119, 19.603], [2.241, 9.192, 19.933], [1.653, 7.317, 17.45], [2.295, 5.33, 17.118], [4.023, 8.49, 18.074], [7.192, 8.004, 21.644], [3.686, 5.281, 21.845], [5.915, 5.702, 16.355], [3.69, 0.035, 21.838], [5.437, 4.169, 22.136], [1.939, 2.794, 23.606], [5.162, 1.559, 19.1], [9.438, 3.386, 15.574], [1.774, 9.188, 15.101], [0.185, 6.756, 23.228], [3.827, 5.795, 18.378], [3.525, 7.359, 19.685], [8.936, 0.348, 23.652], [9.008, 9.17, 19.987], [7.189, 5.281, 21.844], [1.934, 4.168, 22.135], [3.689, 2.757, 21.649], [8.243, 4.058, 9.959], [5.131, 3.345, 14.94], [6.796, 9.201, 11.805], [7.124, 5.185, 14.012], [9.676, 0.212, 14.911], [0.1, 1.099, 19.374], [10.224, 8.823, 12.878], [0.32, 4.554, 17.65], [3.089, 6.247, 15.591], [1.639, 3.834, 15.72], [3.224, 0.159, 16.944], [4.821, 5.696, 14.375], [7.166, 2.1, 14.367], [7.236, 3.841, 15.809], [0.32, 9.854, 17.997], [2.763, -0.11, 13.443], [3.308, 2.176, 15.873], [9.313, 1.98, 13.696]]}, "notes_on_the_results": {"known_limit": "Where our DFT code holds a lanthanide's 4f shell in the core, it uses pslibrary's PAW files with an added f projector. That projector was set by agreement with VASP, so a repeat in VASP isn't wholly independent. "}, "run_times": ["melt and quench of 2 cells with the learned potential PET-MAD, 64 runs (162 atoms): 2,013 to 7,165 s each on 4 vCPUs (AMD EPYC, Intel Xeon).", "r²SCAN relaxation in our DFT code, 127 runs (162 atoms): 134 to 1,082 s each on 16 vCPUs (AMD EPYC, Intel Xeon).", "HSE06 single point in our DFT code, 4 runs (162 atoms): 441 to 840 s each on 16 vCPUs (AMD EPYC, Intel Xeon)."]}